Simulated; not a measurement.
{"formula": "Ti3Nb3Sb2", "space_group": "Pmm2", "property": "electric field gradients and quadrupole couplings", "method": {"name": "r²SCAN", "program": "dft", "known_error": "In our tests on 74 crystals, none a known magnet or with a U, 83 quadrupole couplings lay typically 10% from the measured ones, but small ones can be far off, and in four salts with nearly degenerate d orbitals Fe's Mössbauer splittings were mostly 1.6 to 3 times too large."}, "notes": ["The gradients are for atoms at rest. Vzz is the tensor's principal value of largest size. A coupling is the size of eQVzz/h, for the isotope's tabulated quadrupole moment Q (Stone, IAEA, INDC(NDS)-0833, 2021). A site's number counts its element's sites in the structure's order.", "Spin–orbit coupling is left out, which can move the gradients at and beside Sb. In our tests it moved some heavy elements' by next to nothing, and Bi's in Bi₂Se₃ by over half.", "The gradients are those of the magnetic state, whose order, uneven filling of the orbitals or slight distortion can give a site a gradient or an asymmetry that the structure's symmetry forbids. Where it makes a site's atoms differ, the largest is given. An NQR line leaves out the hyperfine field of that order, which would split it."], "caution": "Some of these results are doubtful; see the notes after them.", "values": {"sites": {"Ti1": {"Vzz_1e21_V_per_m2": -1.83, "asymmetry": 0.13, "isotope": "49Ti", "quadrupole_coupling_size_MHz": 10.9, "highest_NQR_line_MHz": 2.34}, "Ti2": {"Vzz_1e21_V_per_m2": -0.42, "asymmetry": 0.29, "isotope": "49Ti", "quadrupole_coupling_size_MHz": 2.49, "highest_NQR_line_MHz": 0.529}, "Nb1": {"Vzz_1e21_V_per_m2": 5.86, "asymmetry": 0.15, "isotope": "93Nb", "quadrupole_coupling_size_MHz": 45.4, "highest_NQR_line_MHz": 7.55}, "Nb2": {"Vzz_1e21_V_per_m2": 2.82, "asymmetry": 0.21, "isotope": "93Nb", "quadrupole_coupling_size_MHz": 21.9, "highest_NQR_line_MHz": 3.63}, "Sb1": {"Vzz_1e21_V_per_m2": 0.33, "asymmetry": 0.19, "Vzz_axis": "along a", "isotope": "121Sb", "quadrupole_coupling_size_MHz": 4.37, "highest_NQR_line_MHz": 1.3}, "Sb2": {"Vzz_1e21_V_per_m2": -1.04, "asymmetry": 0.62, "Vzz_axis": "along c", "isotope": "121Sb", "quadrupole_coupling_size_MHz": 13.7, "highest_NQR_line_MHz": 3.86}}}, "structure": {"cell": {"a": 5.27, "b": 5.251, "c": 5.218}, "sites": [["Ti", "1a", 0, 0, 0], ["Ti", "2f", 0.2514, 0.5, 0.256], ["Nb", "1a", 0, 0, 0.4973], ["Nb", "2h", 0.5, 0.2552, 0.744], ["Sb", "1b", 0, 0.5, 0.7562], ["Sb", "1c", 0.5, 0, 0.2435]], "relaxed_in": "r²SCAN", "starting_structure": "a calculated one from the Open Quantum Materials Database"}, "ground_state": {"method": "r²SCAN", "program": "dft", "energy_above_hull_meV_per_atom": 23, "magnetic_order": "antiferromagnetic"}, "notes_on_the_results": {"notes": ["At Sb1, a coarser mesh of k-points changes the gradient by 13%.", "By Löwdin's projections, Sb1's p orbital along the axis of Vzz holds 1.20 electrons, and the two across it 1.24 each on average; Sb2's p orbital along the axis of Vzz holds 1.22 electrons, and the two across it 1.24 each on average. These counts move charge from anions to cations, so they compare only between sites with like neighbours, and to about 0.03 electron. In our tests an imbalance of under 0.2 electron followed the gradient poorly.", "At Ti1, Ti2, Nb1 and Nb2, a coarser mesh of k-points may change the gradient by up to a quarter, or by 0.04 × 10²¹ V/m² where it is small.", "The remaining notes are on the crystal's structure and ground state.", "Another structure of this formula, one from OQMD in space group R32, lies 19 meV per atom below the crystal.", "Only some starts reach its moments, and DFT often gives such a metal moments that the real one lacks, so this one's may not be real."]}, "run_times": {"this_property": ["r²SCAN single point with electric field gradients, 2 runs (16 atoms, spin-polarised): 45 s (300 k-points) and 1.8 min (700 k-points) on 16 vCPUs (AMD EPYC).", "r²SCAN single point (16 atoms, 320 k-points, spin-polarised): 86 s on 16 vCPUs (Intel Xeon).", "Together these used 64 vCPU-minutes."]}}